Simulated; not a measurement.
{"formula": "InGa", "space_group": "P2_1/m", "property": "Bader charges", "method": {"name": "r²SCAN, with Bader's analysis of the density", "program": "our DFT code", "known_error": "In our tests on over 100 crystals, our DFT code's and VASP's mean charges of an element differed by 0.01 e in the median, and by about 0.3 e at most, in perchlorates, where our DFT code's match a calculation with all the electrons."}, "notes": ["A Bader charge is not an oxidation state: in a salt it's usually smaller, and in an alloy it also counts how the atoms share the space.", "Our own script averages the atoms' charges, and gives any maximum of the density on a bond between two like atoms of a non-metal or metalloid to those atoms.", "Electrons between the atoms, as in an electride, count as an atom's unless the density has a maximum there."], "structure": {"cell": {"a": 4.499, "b": 3.624, "c": 5.841, "beta": 109.33}, "sites": [["In", "2e", 0.211, 0.25, 0.3082], ["Ga", "2e", 0.3295, 0.25, 0.8323]], "relaxed_in": "r²SCAN", "starting_structure": "a calculated one from the Alexandria database"}, "values": {"mean_charges_e": {"In": 0.2, "Ga": -0.2}, "mean_basin_volumes_Å3": {"In": 24.2, "Ga": 20.7}}, "ground_state": {"method": "r²SCAN", "program": "our DFT code", "energy_above_hull_meV_per_atom": 58, "magnetic_order": "none"}, "run_times": {"this_property": ["Our DFT code, r²SCAN single point with Bader charges (4 atoms, 2,340 k-points): 13 s on 16 vCPUs (AMD EPYC)."]}}